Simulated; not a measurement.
{"formula": "C13H21NO2S2", "space_group": "P2_1", "property": "band gap", "method": {"name": "HSE06, without phonons or spin–orbit coupling, but for the values that name the coupling", "program": "dft", "known_error": "In our tests on crystals of molecules or rare-gas atoms, HSE06's gap was 2 to 4.6 eV narrower than our G₀W₀'s and 3.8 narrower than one measured band gap, though 0.3 above one edge of absorption."}, "notes": ["Coordinates of k are in the reciprocal axes of the conventional cell."], "structure": {"cell": {"a": 7.529, "b": 9.038, "c": 10.824, "beta": 109.84}, "sites": [["C", "2a", 0.0313, -0.0046, 0.1356], ["C", "2a", 0.0548, 0.4906, 0.6291], ["C", "2a", 0.1037, 0.9464, 0.0274], ["C", "2a", 0.1263, 0.0611, 0.3748], ["C", "2a", 0.139, 0.4024, 0.8633], ["C", "2a", 0.1889, 0.9898, 0.2688], ["C", "2a", 0.1808, 0.4233, 0.7375], ["C", "2a", 0.3182, 0, 0.7876], ["C", "2a", 0.3407, 0.3996, 0.589], ["C", "2a", 0.3458, 0.3728, 0.7144], ["C", "2a", 0.3955, 0.7923, 0.662], ["C", "2a", 0.3797, 0.5068, 0.2662], ["C", "2a", 0.4765, 0.9106, 0.7666], ["H", "2a", 0.0087, 0.4572, 0.0685], ["H", "2a", 0.0164, 0.6103, 0.886], ["H", "2a", 0.105, 0.1805, 0.3564], ["H", "2a", 0.1036, 0.2855, 0.8708], ["H", "2a", 0.2192, 0.0203, 0.0275], ["H", "2a", 0.2346, 0.0512, 0.472], ["H", "2a", 0.2287, 0.8743, 0.2945], ["H", "2a", 0.2609, 0.7811, 0.0065], ["H", "2a", 0.2148, 0.9275, 0.8069], ["H", "2a", 0.2462, 0.0624, 0.698], ["H", "2a", 0.3137, 0.0454, 0.2613], ["H", "2a", 0.2622, 0.44, 0.2731], ["H", "2a", 0.3083, 0.7138, 0.6924], ["H", "2a", 0.306, 0.8444, 0.5711], ["H", "2a", 0.3221, 0.5941, 0.1941], ["H", "2a", 0.3705, 0.08, 0.8672], ["H", "2a", 0.3828, 0.5252, 0.9732], ["H", "2a", 0.4457, 0.3732, 0.545], ["H", "2a", 0.4482, 0.5588, 0.362], ["H", "2a", 0.4644, 0.3203, 0.7881], ["H", "2a", 0.5069, 0.7309, 0.6408], ["O", "2a", 0.1683, 0.7977, 0.0502], ["O", "2a", 0.4432, 0.7243, 0.9478], ["N", "2a", 0.3046, 0.4347, 0.98], ["S", "2a", 0.136, 0.4877, 0.4986], ["S", "2a", 0.3985, 0.3018, 0.0833]], "relaxed_in": "r²SCAN+rVV10", "starting_structure": "a measured one from the Crystallography Open Database"}, "values": {"band_gap_eV": 5.03, "gap_type": "indirect", "valence_top_at": "zone-boundary point k = (0.5, 0, −0.5)", "conduction_bottom_at": "zone-boundary point k = (0, 0, 0.5)", "least_direct_gap_eV": 5.09, "least_direct_gap_at": "Γ", "band_gap_with_spin_orbit_eV": 5.03}, "ground_state": {"method": "r²SCAN+rVV10", "program": "dft", "energy_above_hull_meV_per_atom": 146, "band_gap_eV": 4.2, "magnetic_order": "none"}, "notes_on_the_results": {"notes": ["Spin–orbit coupling doesn't change the gap in r²SCAN on this structure, and so is taken not to change HSE06's.", "The remaining notes are on the crystal's structure and ground state.", "Its volume ends 6% smaller than in the measured structure from which it began. The calculation leaves out thermal and zero-point expansion."]}, "run_times": {"this_property": ["HSE06 single point with band energies (78 atoms, 12 k-points, bands at 7 k-points): 1.7 min on 32 vCPUs (Intel Xeon).", "r²SCAN single point, 2 runs (78 atoms): 15 s (60 k-points) and 23 s (20 k-points) on 16 vCPUs.", "r²SCAN single point with band energies, 2 runs (78 atoms, 20 k-points): 77 s (bands at 46 k-points) and 94 s (bands at 63 k-points) on 16 vCPUs (Intel Xeon).", "r²SCAN+SOC single point with band energies (78 atoms, 20 k-points, with a search for the band edges over many further k-points): 5.2 min on 16 vCPUs (Intel Xeon).", "Together these used 3.2 vCPU-hours.", "Of these, the runs added for a study of the band edges with spin–orbit coupling (methods run: r²SCAN, r²SCAN+SOC) used 2.3 vCPU-hours.", "A calculation may also rest on runs that weren't added for it."]}}